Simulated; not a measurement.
{"formula": "SrSn3", "space_group": "P4mm", "property": "relaxed structure and formation energy", "method": {"name": "r²SCAN", "program": "dft", "known_error": "On alloys and other crystals with few anions or none in our tests, it missed measured formation enthalpies by 0.05 eV per atom and volumes by 1.5% on average. Its competing phases and elements may have used any of our builds. Put on one zero, their energies agreed within 0.13 meV per atom in nine of ten, but about one magnetic run in fifty ended in another state."}, "notes": ["The values with spin–orbit coupling rest on a further run, with no atom moved. All the others leave it out.", "The hull is built from a list of measured and predicted phases of these elements, in the same method. Most of those were relaxed by a learned potential and then loosely by DFT, which in a few left the potential's cell as it was.", "The states at the Fermi level are averaged over about 0.1 eV.", "A label such as Sn1 counts that element's sites, in the structure's order.", "The formation energy is relative to fcc Sr (ferromagnetic in r²SCAN, unlike the real metal; the moments lower that metal by about 8 meV per Sr atom) and grey Sn.", "r²SCAN puts grey tin, the reference for Sn, about 0.1 eV per atom too far below white tin, the metal (against the real difference in Mehl et al., arXiv:2010.07168). So a metal's formation energy can be about 0.1 eV too high for each Sn atom, as our fit to measured intermetallics also finds, with a wide scatter. That changes its energy above the hull only where elemental Sn is a competing phase."], "structure": {"cell": {"a": 4.749, "c": 5.327}, "sites": [["Sr", "1a", 0, 0, 0], ["Sn", "1b", 0.5, 0.5, 0.1466], ["Sn", "2c", 0.5, 0, 0.5197]], "relaxed_in": "r²SCAN", "before_relaxation": {"source": "a calculated one from the Open Quantum Materials Database", "space_group": "P4mm", "cell": {"a": 4.803, "c": 5.107}, "sites": [["Sr", "1a", 0, 0, 0], ["Sn", "1b", 0.5, 0.5, 0.1049], ["Sn", "2c", 0.5, 0, 0.5123]]}}, "values": {"formation_energy_eV_per_atom": -0.4, "energy_above_hull_meV_per_atom": 53, "cohesive_energy_eV_per_atom": 3.29, "band_gap_eV": 0.0, "states_at_fermi_level_per_eV_per_atom": 0.25, "unenhanced_sommerfeld_coefficient_mJ_per_K2_per_mol_of_atoms": 0.59, "density_g_per_cm3": 6.13, "volume_Å3_per_atom": 30.04, "magnetic_order": "none", "formation_energy_with_spin_orbit_eV_per_atom": -0.4, "band_gap_with_spin_orbit_eV": 0.0, "states_at_fermi_level_with_spin_orbit_per_eV_per_atom": 0.23, "dimensions_of_bonding": 3, "is_polar": true, "nearest_neighbours_Å": {"Sn–Sn": 3.1, "Sr–Sn": 3.45}, "neighbours": {"Sr": "12 Sn (4 at 3.45, 4 at 3.49 and 4 at 3.65 Å) [distorted cuboctahedron]", "Sn1": "4 Sn at 3.10 Å and 4 Sr at 3.45 Å", "Sn2": "6 Sn (2 at 3.10 and 4 at 3.36 Å) and 4 Sr (2 at 3.49 and 2 at 3.65 Å)"}, "lowest_mixture_of_other_formulas": [{"formula": "SrSn2", "space_group": "P6_3mc", "share_of_atoms": 0.75, "formation_energy_eV_per_atom": -0.604, "structure_is_by_analogy": true}, {"formula": "Sn", "share_of_atoms": 0.25}], "energy_above_that_mixture_meV_per_atom": 53}, "notes_on_the_results": {"notes": ["DFT reaches this structure both by itself and after a learned potential has taken the relaxation's first steps. No distortion of lower symmetry was looked for, except any that an order of spins or orbitals brings, so the crystal may be unstable against one.", "Another structure of this formula, one from the Materials Project in space group R-3m, lies 11 meV per atom above the crystal.", "No moments survive from a start with parallel spins.", "Its electrons could fill whole bands, but these overlap the next by at least 1.53 eV."]}, "run_times": {"relaxation_and_ground_state": ["The learned potential PET-MAD, first guess at the structure, which DFT may not use (4 atoms): 11 s on 4 vCPUs (Intel Xeon).", "r²SCAN single point, 4 runs (4 atoms): from 7 s (256 k-points, light settings) to 13 s (256 k-points, spin-polarised, light settings) on 4 vCPUs (Intel Xeon), summing to 42 s.", "r²SCAN relaxation, 5 runs (4 atoms): from 8 s (128 k-points, 2 steps) to 23 s (320 k-points, 7 steps) on 4 vCPUs (Intel Xeon), summing to 74 s.", "r²SCAN relaxation (4 atoms, 1,764 k-points, 6 steps): 15 s on 16 vCPUs (Intel Xeon).", "r²SCAN single point with band energies (4 atoms, 360 k-points, bands at 186 k-points): 19 s on 4 vCPUs (Intel Xeon).", "r²SCAN single point with density of states (4 atoms, 1,296 k-points): 29 s on 4 vCPUs (Intel Xeon).", "r²SCAN+SOC single point with density of states (4 atoms, 1,296 k-points): 30 s on 16 vCPUs (Intel Xeon).", "Together these used 24 vCPU-minutes."]}}